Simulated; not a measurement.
{"formula": "YbAs", "space_group": "Fm-3m", "property": "relaxed structure and ground state", "method": {"name": "BEEF-vdW", "program": "VASP 6.6.1", "in_general": "The crystal is relaxed with density functional theory in VASP, a plane-wave PAW code, using BEEF-vdW, a nonlocal van der Waals functional that was trained on molecules, solids and surfaces, with spin. DFT starts from a learned potential's guess (PET-MAD or PET-OMat) where that lies near the starting structure, and from the starting structure too where the guess goes far. A few collinear magnetic orders are tried wherever a moment survives, and the relaxation keeps the starting symmetry unless such an order lowers it. All this is at 0 K, for perfectly ordered crystals, without zero-point energy, spin–orbit coupling or a Hubbard U. VASP gives the energies, forces and stresses, and our own optimiser moves the atoms and the cell, with the stress corrected for the finite cutoff."}, "notes": ["Yb's 4f electrons are in the valence. Functionals often place such levels poorly, and we haven't tested BEEF-vdW on them."], "values": {"volume_Å3_per_atom": 25.37, "density_g_per_cm3": 8.11, "formation_energy_eV_per_atom": -1.062, "band_gap_eV": 0.0, "magnetic_order": "none"}, "structure": {"cell": {"a": 5.877}, "sites": [["Yb", "4a", 0, 0, 0], ["As", "4b", 0.5, 0.5, 0.5]], "relaxed_in": "BEEF-vdW", "starting_structure": "a measured one from the Crystallography Open Database", "before_relaxation": {"space_group": "Fm-3m", "cell": {"a": 5.698}, "sites": [["Yb", "4a", 0, 0, 0], ["As", "4b", 0.5, 0.5, 0.5]]}}, "measured": ["Measured at an unlisted temperature: a = 5.698 Å (Wyckoff, Crystal Structures, volume 1, 1963; COD 9008770). The relaxed volume is 9.7% larger."], "notes_on_the_results": {"notes": ["Relaxed YbAs: space group Fm-3m, 2 atoms in the primitive cell, 25.37 Å³ per atom, 8.11 g/cm³", "Neighbours: Yb has 6 As at 2.94 Å [YbAs₆ octahedron]. As has 6 Yb at 2.94 Å.", "DFT ends in this structure both from the starting structure and from a learned potential's guess.", "Formation energy: −1.062 eV per atom, from fcc Yb (space group Fm-3m) and grey As (space group R-3m).", "Magnetism: no moments. No lower state came from starting with parallel spins.", "Band gap (BEEF-vdW): none, so it is a metal. The density of states at the Fermi level, averaged over about 0.1 eV, is 1.57 per eV per atom."]}, "run_times": {"this_calculation": ["VASP, BEEF-vdW single point, 4 runs (2 atoms, light settings): from 13 s (5×5×5 k-mesh, spin-polarised) to 39 s (9×9×9 k-mesh, spin-polarised) on 16 vCPUs (Intel Xeon), summing to 83 s.", "The learned potential PET-OMat, finite-difference Hessian to precondition DFT's relaxation, 3 runs (2 atoms): 11 to 13 s each on 4 vCPUs (Intel Xeon), summing to 36 s.", "VASP, BEEF-vdW relaxation, 3 runs (2 atoms): from 51 s (7×7×7 k-mesh, 4 steps) to 2.0 min (1,024 k-points, 4 steps) on 16 vCPUs (AMD EPYC), summing to 4.6 min.", "VASP, BEEF-vdW single point with band energies (2 atoms, 1,024 k-points, bands at 96 k-points): 33 s on 16 vCPUs (Intel Xeon).", "Together these used 1.8 vCPU-hours."]}}